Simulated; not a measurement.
{"formula": "CsZnAcF6", "space_group": "Imma", "property": "refractive index and optical absorption", "method": {"name": "r²SCAN by independent particles, moved to HSE06's gap, without excitons, local fields, phonons or spin–orbit coupling", "program": "dft", "known_error": "In our tests on 54 crystals with direct gaps over 1.2 eV, it missed the refractive index measured below the gap by 3% on average, while Abbe numbers were about a quarter too high, and absorption near the edge was often only half the measured."}, "notes": ["The onsets rest on HSE06's gap, which is too narrow in such halides, and leave out excitons, which lower a real edge and so take back part of that error. In our tests on five, that gap lay from 1.5 eV under the measured edge of absorption to 0.3 above it.", "The remaining notes are on the crystal's structure and ground state.", "The gap of a halide in r²SCAN is typically 25 to 35% too narrow, by our tests."], "values": {"refractive_index_at_long_wavelengths": 1.5, "electronic_permittivity": 2.24, "refractive_index_at_589_nm": 1.51, "refractive_index_at_589_nm_by_polarisation": {"along a": 1.51, "along b": 1.51, "along c": 1.5}, "birefringence_at_long_wavelengths": 0.008, "birefringence_at_589_nm": 0.008, "abbe_number": 92, "onset_of_direct_absorption_at_1_per_μm_eV": 8.29, "onset_above_band_gap_eV": 1.3, "onset_of_direct_absorption_at_10_per_μm_eV": 9.16, "direct_absorption_at_589_nm_per_μm": 0, "efficiency_of_an_ideal_solar_cell_0.5_μm_thick_by_direct_absorption_percent": 0.0}, "structure": {"cell": {"a": 7.666, "b": 8.315, "c": 10.353}, "sites": [["Cs", "4e", 0, 0.25, 0.5818], ["Zn", "4c", 0.25, 0.25, 0.25], ["Ac", "4a", 0, 0, 0], ["F", "4e", 0, 0.25, 0.1681], ["F", "4e", 0, 0.25, 0.8762], ["F", "16j", 0.2263, 0.0749, 0.3828]], "relaxed_in": "r²SCAN", "starting_structure": "a calculated one from the Alexandria database"}, "ground_state": {"method": "r²SCAN", "program": "dft", "energy_above_hull_meV_per_atom": 87, "magnetic_order": "none"}, "notes_on_the_results": {"notes": ["Every transition is moved up by 1.56 eV, which makes the least direct gap 7.01 eV, as in HSE06. That is also its band gap, to within 0.02 eV.", "The transition across r²SCAN's least direct gap, at Γ, is forbidden or nearly so: its Kane energy 2|p|²/m is under 0.01 eV. The first transition at that point whose mean Kane energy is 1 eV or more lies 1.29 eV higher.", "Direct absorption that is under 1 per μm, but can still matter in a thick piece, begins at the least direct gap of 7.01 eV.", "Some polarisation reaches 1 per μm at 8.05 eV, and at 8.57 eV all of them do, a spread of 0.52 eV. By axis, it is first reached at 8.29 eV along a, 8.57 eV along b and 8.05 eV along c.", "Up to 14 eV, the mean ε₂, smoothed by 0.1 eV, has a peak of 2.2 at 13.2 eV."]}, "run_times": {"this_property": ["HSE06 single point with band energies (18 atoms, 16 k-points, bands at 5 k-points): 29 s on 16 vCPUs (Intel Xeon).", "r²SCAN single point with independent-particle optics, 2 runs (18 atoms, 72 k-points): 40 s (1 k-point for the optics, 64 empty bands) and 10 min (90 empty bands, k·p interpolation between the k-points) on 4 vCPUs (Intel Xeon).", "Together these used 52 vCPU-minutes."]}}